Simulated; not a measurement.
{"formula": "BaLaGaO4", "space_group": "P2_1/m", "property": "band gap", "method": {"name": "HSE06, without phonons or spin–orbit coupling, but for the values that name the coupling", "program": "dft", "known_error": "In our tests on crystals other than halides to which it gave 4 to 6 eV, HSE06 missed 14 measured band gaps by 0.4 eV on average, nearly always too narrow, and 28 edges of absorption by as much, either way."}, "structure": {"cell": {"a": 5.876, "b": 5.872, "c": 7.283, "beta": 108.27}, "sites": [["Ba", "2e", 0.2078, 0.25, 0.4284], ["La", "2e", 0.2924, 0.25, 0.957], ["Ga", "2e", 0.7472, 0.25, 0.8164], ["O", "2e", 0.9427, 0.25, 0.6624], ["O", "2e", 0.9457, 0.25, 0.0698], ["O", "4f", 0.4682, 0.5115, 0.2178]], "relaxed_in": "r²SCAN", "starting_structure": "a calculated one from the Alexandria database"}, "values": {"band_gap_eV": 5.19, "gap_type": "direct", "valence_top_at": "Γ", "conduction_bottom_at": "Γ", "least_direct_gap_eV": 5.19, "band_gap_with_spin_orbit_eV": 5.19}, "ground_state": {"method": "r²SCAN", "program": "dft", "energy_above_hull_meV_per_atom": 96, "band_gap_eV": 4.24, "magnetic_order": "none"}, "notes_on_the_results": {"notes": ["Spin–orbit coupling doesn't change the gap in r²SCAN on this structure, and so is taken not to change HSE06's.", "The remaining notes are on the crystal's structure and ground state.", "The crystal lies 96 meV per atom above another structure of this formula, a measured one (COD 2002565) in space group P2_12_12_1."]}, "run_times": {"this_property": ["HSE06 single point with band energies (14 atoms, 24 k-points, bands at 5 k-points): 13 s on 16 vCPUs (AMD EPYC).", "r²SCAN+SOC single point with band energies (14 atoms, 40 k-points, with a search for the band edges over many further k-points): 20 s on 16 vCPUs (AMD EPYC).", "Together these used 8.8 vCPU-minutes.", "Of these, the runs added for a study of the band edges with spin–orbit coupling (methods run: r²SCAN+SOC) used 5.3 vCPU-minutes.", "A calculation may also rest on runs that weren't added for it."]}}